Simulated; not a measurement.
{"formula": "GdPd", "space_group": "Cmcm", "property": "relaxed structure and ground state", "method": {"name": "HSEsol", "program": "dft", "in_general": "The crystal is relaxed with density functional theory in a plane-wave PAW code, using HSEsol, a hybrid of PBEsol with a quarter of exact exchange at short range, with spin. DFT starts from a learned potential's guess (PET-MAD or PET-OMat) where that lies near the starting structure, and from the starting structure too where the guess goes far. A few collinear magnetic orders are tried wherever a moment survives, and the relaxation keeps the starting symmetry unless such an order lowers it. All this is at 0 K, for perfectly ordered crystals, without zero-point energy, spin–orbit coupling, a Hubbard U or long-range dispersion forces. Here r²SCAN relaxes each crystal first and searches its magnetic orders. HSEsol then relaxes it again on a coarser k-mesh, and its energy is corrected to the usual mesh by the change that r²SCAN shows between the two. In HSE06, where we tested it, that leaves an error of about 2 meV per atom in an insulator, and up to 20 in a metal. Where both functionals give a crystal no moments and a gap of over 0.15 eV, and r²SCAN shows that the coarser mesh displaces its structure, that is corrected in the same way.", "caveats": ["HSEsol keeps HSE06's screening length, which HSE06's authors chose partly by its agreement with 13 solids' measured band gaps."]}, "notes": ["HSEsol began from r²SCAN's result, and ran on a coarser k-mesh. Its energy is corrected to the usual mesh by the change that r²SCAN shows between the two, which in a metal leaves it uncertain by 5 to 20 meV per atom."], "values": {"volume_Å3_per_atom": 22.32, "density_g_per_cm3": 9.81, "formation_energy_eV_per_atom": -0.932, "band_gap_eV": 0.0, "magnetic_order": "ferromagnetic", "net_spin_moment_μB_per_formula_unit": 7.35, "largest_atomic_spin_moment_μB": 7.11}, "structure": {"cell": {"a": 3.733, "b": 10.423, "c": 4.589}, "sites": [["Gd", "4c", 0, 0.137, 0.25], ["Pd", "4c", 0, 0.4151, 0.25]], "relaxed_in": "HSEsol", "starting_structure": "a measured one from the Crystallography Open Database", "before_relaxation": {"space_group": "Cmcm", "cell": {"a": 3.736, "b": 10.55, "c": 4.548}, "sites": [["Gd", "4c", 0, 0.14, 0.25], ["Pd", "4c", 0, 0.415, 0.25]]}}, "measured": ["Measured at an unlisted temperature: a = 3.736 Å, b = 10.550 Å and c = 4.548 Å (Comptes Rendus Hebdomadaires des Seances de l'Academie des Sciences, Serie B 266, 1483, 1968; COD 1522695). The relaxed volume is 0.4% smaller. In the measured cell, the relaxed fractional coordinates put every atom within 0.04 Å of its measured place."], "notes_on_the_results": {"notes": ["Relaxed GdPd: space group Cmcm, 4 atoms in the primitive cell, 22.32 Å³ per atom, 9.81 g/cm³", "Neighbours: Gd has 7 Pd (1 at 2.90, 2 at 2.97 and 4 at 3.01 Å) and 8 Gd (2 at 3.66, 2 at 3.73 and 4 at 3.78 Å). Pd has 7 Gd (1 at 2.90, 2 at 2.97 and 4 at 3.01 Å) and 2 Pd at 2.90 Å.", "Formation energy: −0.932 eV per atom, from ferromagnetic hcp Gd (space group P6_3/mmc) and fcc Pd (space group Fm-3m, ferromagnetic in the lowest state that our search found in HSEsol, unlike the real metal).", "Magnetism: ferromagnetic, with a net moment of 7.35 μB per formula unit (μ₀M = 1.919 T). The moments within atomic spheres, whose radii are about 0.4 of each atom's shortest bond and so grow with it, are Gd 7.11 μB. r²SCAN searched the magnetic orders from nine collinear starts, and its best with opposed spins was then relaxed in HSEsol too. In HSEsol that lies 3.4 meV per Gd above parallel spins, give or take 40 on these k-meshes, which is too little to rank them. In r²SCAN itself, the best order with opposed spins lies 2.1 meV per Gd above parallel spins.", "r²SCAN had relaxed the crystal to 22.85 Å³ per atom.", "Band gap (HSEsol): none, so it is a metal."]}, "run_times": {"this_calculation": ["r²SCAN single point, 12 runs (spin-polarised): from 6 s (4 atoms, 120 k-points) to 19 s (8 atoms, 192 k-points, light settings) on 4 vCPUs (AMD EPYC), summing to 2.5 min.", "r²SCAN single point, 4 runs (spin-polarised): from 8 s (8 atoms, 192 k-points, light settings) to 26 s (8 atoms, 1,280 k-points) on 16 vCPUs (AMD EPYC), summing to 67 s.", "r²SCAN relaxation, 4 runs (spin-polarised): from 7 s (4 atoms, 420 k-points, 5 steps) to 66 s (8 atoms, 1,280 k-points, 4 steps) on 16 vCPUs (AMD EPYC), summing to 2.3 min.", "HSEsol single point, 4 runs (spin-polarised): from 90 s (4 atoms, 288 k-points) to 5.4 min (8 atoms, 144 k-points) on 16 vCPUs (AMD EPYC), summing to 14 min.", "PBEsol+U single point, 4 runs (spin-polarised): from 3 s (4 atoms, 36 k-points) to 5 s (8 atoms, 12 k-points) on 4 vCPUs (AMD EPYC), summing to 16 s.", "PBEsol+U search for the lowest filling of the orbitals, 2 runs (spin-polarised, light settings): 3 s (4 atoms, 36 k-points) and 12 s (8 atoms, 12 k-points) on 4 vCPUs (AMD EPYC).", "HSEsol relaxation, 2 runs (spin-polarised, 6 steps): 7.9 min (4 atoms, 288 k-points) and 25 min (8 atoms, 144 k-points) on 16 vCPUs (AMD EPYC).", "Together these used 13 vCPU-hours."]}}